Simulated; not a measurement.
{"formula": "MgSO3", "space_group": "P2_1/c", "property": "effective masses", "method": {"name": "r²SCAN without spin–orbit coupling or phonons, as the bare bands' conductivity masses, averaged over each edge's carriers at 300 K", "program": "The DFT code and BoltzTraP2 26.3.1", "known_error": "We have no test on bands as narrow as its holes', whose masses depend strongly on the functional, and whose real carriers often hop as small polarons, while in our tests the electrons' masses of 12 semiconductors were 8% off HSE06's."}, "notes": ["A carrier's mass is the harmonic mean over directions.", "The distance to the next band is the least at one k-point, among the states within 0.1 eV of the edge.", "Coordinates of k are in the reciprocal axes of the conventional cell.", "The remaining notes are on the crystal's structure and ground state.", "The gap in r²SCAN is typically 20 to 30% too narrow, by our tests."], "structure": {"cell": {"a": 4.294, "b": 8.72, "c": 6.426, "beta": 92.55}, "sites": [["Mg", "4e", 0.2281, 0.2251, 0.4652], ["S", "4e", 0.254, 0.5715, 0.2918], ["O", "4e", 0.0925, 0.1144, 0.1841], ["O", "4e", 0.2436, 0.1006, 0.7403], ["O", "4e", 0.3147, 0.652, 0.085]], "relaxed_in": "r²SCAN", "starting_structure": "a calculated one from the Materials Project"}, "values": {"electron_mass_mₑ": 1.7, "electron_masses_by_direction_mₑ": {"at 25° from the normal to the bc plane": 1.1, "along b": 1.9, "at 8° from [10−1]": 3.5}, "electron_density_of_states_mass_mₑ": 2.4, "effective_density_of_conduction_states_at_300_K_per_cm3": 9.1e+19, "conduction_bottom_at": "zone-boundary point k = (0.5, 0, 0)", "distance_to_the_next_conduction_band_eV": 0.0, "hole_mass_mₑ": 5.5, "hole_masses_by_direction_mₑ": {"at 8° from the normal to the bc plane": 2.7, "along b": 11, "at 8° from c": 12}, "hole_density_of_states_mass_mₑ": 10, "effective_density_of_valence_states_at_300_K_per_cm3": 8e+20, "valence_top_at": "zone-boundary point k = (0.5, 0.5, −0.5)", "distance_to_the_next_valence_band_eV": 0.0}, "ground_state": {"method": "r²SCAN", "program": "dft", "energy_above_hull_meV_per_atom": 106, "magnetic_order": "none"}, "notes_on_the_results": {"notes": ["The valence band comes within 0.02 eV of its top at the zone-boundary point k = (0.5, 0, 0) too.", "Two bands meet at the valence top, to within 5 meV.", "The remaining notes are on the crystal's structure and ground state.", "Another structure of this formula, one from the Materials Project in space group R-3, lies 29 meV per atom below the crystal."]}, "run_times": {"this_property": ["r²SCAN single point with band energies, 5 runs (20 atoms, 54 k-points): from 9 s (bands at 78 k-points) to 24 s (bands at 320 k-points) on 16 vCPUs (Intel Xeon), summing to 88 s.", "BoltzTraP2, band interpolation and Boltzmann transport (20 atoms, 8 bands, 580 irreducible k-points): 8 s on 4 vCPUs (AMD EPYC).", "Together these used 24 vCPU-minutes."]}}